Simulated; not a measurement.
{"formula": "Rb2OsOCl5", "space_group": "I4mm", "property": "refractive index and optical absorption", "method": {"name": "r²SCAN+rVV10 by independent particles, moved to HSE06's gap, without excitons, local fields, phonons or spin–orbit coupling", "program": "dft", "known_error": "We have no test on magnets, and in our tests on 54 other crystals with direct gaps over 1.2 eV, it missed the refractive index measured below the gap by 3% on average."}, "notes": ["Spin–orbit coupling, which is left out, may change the gap and this spectrum.", "The onsets share the error of HSE06's gap. In our one test on a magnet of a 4d or 5d metal HSE06's gap was about 2 eV wider than the measured one, and in 44 magnetic insulators of 3d metals it missed by 0.7 eV on average.", "The remaining notes are on the crystal's structure and ground state.", "Without a U, the gap in r²SCAN+rVV10 of a compound with moments on an open d shell can be several times too narrow.", "The magnetic orders were compared without spin–orbit coupling, which is strong on Os, and can change which is lowest.", "r²SCAN+rVV10 can choose the wrong magnetic order, or give one to a crystal that really has none."], "caution": "Some of these results are doubtful; see the notes after them.", "structure": {"cell": {"a": 6.994, "c": 9.43}, "sites": [["Rb", "4b", 0, 0.5, 0], ["Os", "2a", 0, 0, 0.235], ["O", "2a", 0, 0, 0.0522], ["Cl", "2a", 0, 0, 0.4922], ["Cl", "8c", 0.2385, 0.2385, 0.2512]], "relaxed_in": "r²SCAN+rVV10", "starting_structure": "a calculated one from the Alexandria database"}, "values": {"refractive_index_at_long_wavelengths": 1.86, "electronic_permittivity": 3.47, "refractive_index_at_589_nm": 1.94, "refractive_index_at_589_nm_by_polarisation": {"across c": 1.91, "along c": 2.0}, "birefringence_at_long_wavelengths": 0.099, "birefringence_at_589_nm": 0.113, "abbe_number": null, "onset_of_direct_absorption_at_1_per_μm_eV": 2.82, "onset_above_band_gap_eV": 1.14, "onset_of_direct_absorption_at_10_per_μm_eV": 2.86, "direct_absorption_at_589_nm_per_μm": 0.75, "efficiency_of_an_ideal_solar_cell_0.5_μm_thick_by_direct_absorption_percent": 8.0}, "ground_state": {"method": "r²SCAN+rVV10", "program": "dft", "energy_above_hull_meV_per_atom": 40, "magnetic_order": "antiferromagnetic"}, "notes_on_the_results": {"notes": ["Every transition is moved up by 1.31 eV, which makes the least direct gap 1.68 eV, as in HSE06. That is also its band gap.", "The transition across r²SCAN+rVV10's least direct gap is forbidden or nearly so: its Kane energy 2|p|²/m is under 0.01 eV. No transition at that point up to 3.0 eV higher has a mean Kane energy of 1 eV.", "Direct absorption that is under 1 per μm, but can still matter in a thick piece, begins at the least direct gap of 1.68 eV.", "Some polarisation reaches 1 per μm at 2.08 eV, and each has done so by 3.10 eV. But they don't all reach it at once until 3.64 eV. By axis, it is first reached at 2.10 eV across c and 2.82 eV along c.", "Up to 9 eV, the mean ε₂, smoothed by 0.1 eV, has peaks of 0.45 at 2.9 eV, 1.9 at 4.9 eV, 2.1 at 6.5 eV and 5.1 at 7.6 eV.", "Light of 589 nm lies above the direct gap, so the index there is the real part of a complex one, which we haven't tested and which can change fast with the wavelength. The mean index rises by 0.0513 from 656 to 486 nm, for an Abbe number of 18.3, which doesn't count, since the crystal absorbs at or near those wavelengths.", "Sunlight (AM1.5G) offers 23.2 mA/cm² above the band gap of 1.68 eV, of which a film 500 nm thick on a mirror, with no reflection at its front, absorbs 6.5. With only the radiative loss of a perfect absorber with that gap, a film's efficiency would be 8.0%. That is as uncertain as the absorption near the edge.", "The shift exceeds the gap that it corrects, so the strength of the absorption near the edge is uncertain. Where that absorption is strong, the index is uncertain too, even at long wavelengths. In a magnet one shift for all transitions is crude, and those within an ion's own shell, which colour many such crystals, are missing. Its magnetic order, with its orbitals, has less symmetry than the given structure, and so adds to any difference between polarisations. Domains, or warmth, would average that part out. If p, d or f levels of Os form a band edge, spin–orbit coupling mixes them, which can brighten a weak or forbidden transition, though not one that parity forbids, and can shrink the spread between polarisations.", "The order of its spins splits polarisations that the given structure makes alike, so the spread of the onsets is unsure, and the birefringence may owe something to that order.", "The remaining notes are on the crystal's structure and ground state.", "The pattern of the opposed spins is in doubt, since the order that was lowest in rougher runs seems to lack a change of structure by which the ground state gained.", "In its magnetic order, a distortion strains the crystal by up to 2.6% and shifts atoms by up to 0.07 Å, which is averaged out in the structure that is given."]}, "run_times": {"this_property": ["HSE06 single point with band energies (18 atoms, 16 k-points, bands at 4 k-points, spin-polarised): 79 s on 16 vCPUs (Intel Xeon).", "r²SCAN+rVV10 single point with independent-particle optics (18 atoms, 108 k-points, 169 bands, k·p interpolation between the k-points, spin-polarised): 2.2 min on 16 vCPUs (Intel Xeon).", "r²SCAN+rVV10 single point with independent-particle optics (18 atoms, 108 k-points, 1 k-point for the optics, 33 empty bands, spin-polarised): 38 s on 16 vCPUs (Intel Xeon).", "Together these used 67 vCPU-minutes."]}}